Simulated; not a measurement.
{"formula": "MnTeS", "space_group": "F-43m", "property": "magnetic ordering temperature, exchange couplings and magnons", "method": {"name": "r²SCAN linear response, with a classical Monte Carlo", "program": "The DFT code and UppASD 6.0.2"}, "notes": ["These values belong to the calculated collinear order, which may well not be the real one, and another order would have others.", "The spins are turned slightly, with all the electrons free to relax, and the energy is mapped on E = −Σ J e·e over pairs of unit vectors, so a positive J favours parallel spins.", "The model leaves out anisotropy, which can hold a collinear order against a small gain.", "The Curie–Weiss temperature is much rougher than an ordering temperature, and can have the wrong sign where couplings compete.", "A coupling's neighbours are the number of such pairs that an atom of its first site has, on average.", "With the same couplings, quantum spins S would have mean-field and Curie–Weiss temperatures (S + 1)/S times as large as these classical ones.", "The values leave out spin–orbit coupling.", "The remaining notes are on the crystal's structure and ground state.", "r²SCAN can choose the wrong magnetic order, or give one to a crystal that really has none."], "caution": "Some of these results are doubtful; see the notes after them.", "values": {"neel_temperature_K": null, "mean_field_temperature_K": null, "curie_weiss_temperature_K": -434, "model_keeps_the_order": false, "magnon_bandwidth_meV": null, "mean_spins_with_what_they_induce_μB": {"Mn": 3.08}, "chief_couplings": [{"pair": "Mn–Mn", "distance_Å": 3.19, "neighbours": 2, "spins": "opposed", "J_meV": -56.1}, {"pair": "Mn–Mn", "distance_Å": 3.19, "neighbours": 1, "spins": "parallel", "J_meV": -36.0}, {"pair": "Mn–Mn", "distance_Å": 4.14, "neighbours": 3, "spins": "parallel", "J_meV": 20.4}, {"pair": "Mn–Mn", "distance_Å": 6.36, "neighbours": 12, "spins": "67% opposed", "J_meV": 1.1}, {"pair": "Mn–Mn", "distance_Å": 7.32, "neighbours": 6, "spins": "67% opposed", "J_meV": -4.8}, {"pair": "Mn–Mn", "distance_Å": 7.32, "neighbours": 4, "spins": "opposed", "J_meV": 2.1}, {"pair": "Mn–Mn", "distance_Å": 7.32, "neighbours": 2, "spins": "parallel", "J_meV": -0.4}, {"pair": "Mn–Mn", "distance_Å": 8.41, "neighbours": 6, "spins": "67% opposed", "J_meV": {"from": -3.1, "to": -2.0}}]}, "structure": {"cell": {"a": 10.359}, "sites": [["Mn", "16e", 0.1088, 0.1088, 0.1088], ["Te", "16e", 0.3712, 0.3712, 0.3712], ["S", "16e", 0.8828, 0.8828, 0.8828]], "relaxed_in": "r²SCAN", "starting_structure": "a guess, made by putting other elements into another crystal's structure, and relaxing or resizing it with learned potentials"}, "ground_state": {"method": "r²SCAN", "program": "dft", "energy_above_hull_meV_per_atom": 139, "magnetic_order": "antiferromagnetic"}, "notes_on_the_results": {"notes": ["In this calculation it is an insulator, with a gap of 0.11 eV. That is judged on a k-mesh, between whose points so narrow a gap may close. The moment on Te (0.42 μB) counts as induced, and not as a spin. Induced moments are by Hirshfeld's partitioning.", "All of one atom's couplings add up to: Mn +139 meV. In such a sum each counts as positive where it favours this order. The model fades them out between 7 and 14 Å, and each sum is of the faded ones, though the chief couplings are given whole. Pairs that the crystal's symmetry relates have different couplings in this order, which no Heisenberg model on a rigid lattice would give. One cause may be that the order strains the cell, so that the pairs' lengths differ from those listed by up to 0.14 Å. The couplings are therefore averaged for all but the magnons, and then add up to: Mn +116 meV. In the model, parallel spins lie 114 meV per spin above this order, with the structure held.", "Cooled in UppASD, the model ends in another collinear order, 2.0 meV per spin below this order. That gain is 3.3% of the cooled state's energy. In that state the Mn–Mn pairs at 3.19 Å that are opposed in this order have a mean cosine of −0.50, and the Mn–Mn pairs at 3.19 Å that are parallel in this order have a mean cosine of 0.00.", "In a classical Monte Carlo (UppASD) the cooled state orders at 178 K, against 464 K in mean field. Since that state isn't the collinear order that was calculated, neither of its temperatures is given as a value. Couplings from small turns may not hold so far from the calculated order, so they suggest only that turning some spins would lower it.", "The response is on a k-mesh of 64 points, with a smearing of 0.05 eV. The DFT code warned that this smearing is too wide for a gap on that mesh, so the couplings may be far from those at 0 K. The DFT code warned that this mesh is coarse for partly filled bands, so the couplings may be far off.", "For Cr, Mn, Fe and Ni, r²SCAN's couplings are usually too strong (judging by Alaei et al., arXiv:2504.15764). Classical spins order too low, which partly hides that in the temperature.", "The remaining notes are on the crystal's structure and ground state.", "In its magnetic order, a distortion strains the crystal by up to 2.6% and shifts atoms by up to 0.09 Å, which is averaged out in the structure that is given.", "Calculated moments can open a gap as narrow as this crystal's in one that is really a metal, as r²SCAN's do in TaSe₂, though a real gap may also be wider."]}, "run_times": {"this_property": ["r²SCAN single point (24 atoms, 36 k-points, spin-polarised, light settings): 19 s on 4 vCPUs (AMD EPYC).", "r²SCAN single point with exchange couplings (24 atoms, 64 k-points, spin-polarised): 16 min on 16 vCPUs (Intel Xeon).", "UppASD, classical Heisenberg Monte Carlo temperature scan with the model's ground state and spin waves (8 spins and 664 couplings per cell, supercells of some thousands of spins): 3.6 min on 2 vCPUs (AMD EPYC).", "Together these used 4.4 vCPU-hours."]}}